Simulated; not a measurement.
{"material": "amorphous Nb₇₈La₈Ta₈Si₆ oxide", "family": "optical oxide films and glasses", "design": {"base": "Nb", "second": "La", "second_percent": 8, "third": "Si", "third_percent": 6, "fourth": "Ta", "fourth_percent": 8}, "nominal_atomic_percent": {"La": 2.36, "Nb": 23.01, "O": 70.5, "Si": 1.77, "Ta": 2.36}, "method": "One cell of this glass, which learned potentials quenched from the melt and DFT then relaxed. One cell's values scatter about the glass's. Springs kept the hot anions from pairing. So fast a quench leaves more disorder than a real glass has, and the composition may really crystallise or unmix. VASP then calculated the cells in r²SCAN+rVV10 at one k-point, without spin. A learned potential proposes how the ions follow a strain or a field, and directions in which it slides are pinned. That can leave one cell's modulus a fifth too high. The moduli are Voigt's averages, an upper bound. Neighbours are counted within 1.32 times the cation's usual distance to its three nearest anions, and their means are over the cations. The mean bond length averages each kind of bond's median. The formation energy is from the elements' crystals and molecules, with no correction. The electrons' responses are plain r²SCAN's. The spectrum is of independent electrons on a finer mesh, with the empty bands raised by HSE06's shift. Tauc's line is fitted where α is 30,000 to 200,000 per cm, and no gap is given where it ends well below the cells' lowest transitions. The index is at 633 nm, from ε∞ in a finite field, with that spectrum's dispersion.", "check_against_measurements": {"summary": "Against measurements on dense films and bulk glasses of oxides and oxynitrides, this method's mean error, and its root-mean-square error in a change, were: density 1% low and 5% (45 cases); Young's modulus 18% low and 21% (29 cases); index 1% high and 3% (34 cases); dielectric constant κ 3% low and 37% (76 cases); Tauc gap 13% low and 23% (31 cases, and 1 with no value). Over amorphous materials of all sorts, they were 1% high and 2% for 50 bond lengths, and 1% high and 13% for 53 coordination numbers. No formation energy or thermal conductivity was compared.", "properties": {"density": {"bar": "met", "least_change_taken_as_resolved": "12%"}, "Young's modulus": {"bar": "missed, with an error in a change of 21% (23% among films), against a bar of 11% and 64% for predicting no change", "least_change_taken_as_resolved": "26%"}, "refractive index": {"bar": "missed, with an error in a change of 4.1% among films, against a bar of 3.5% and 19% for predicting no change", "least_change_taken_as_resolved": "7%"}, "dielectric constant κ": {"bar": "missed, with an error in a change of 37% (45% among films), against a bar of 15% and 90% for predicting no change", "least_change_taken_as_resolved": "57%"}, "Tauc gap": {"bar": "missed, with an error in a change of 23%, against a bar of 9% and 39% for predicting no change", "least_change_taken_as_resolved": "26%"}, "mean bond length": {"bar": "missed, with an error in a change of 2.7% among films, against a bar of 2% and 22% for predicting no change", "least_change_taken_as_resolved": "4%"}, "mean coordination number": {"bar": "missed, with an error in a change of 13% (15% among films), against a bar of 10% and 69% for predicting no change", "least_change_taken_as_resolved": "17%"}}}, "atoms_in_the_cell": {"La": 2, "Nb": 23, "O": 72, "Si": 2, "Ta": 3}, "density_g_per_cm3": 4.522, "youngs_modulus_gpa": 70.138, "mean_coordination": 5.567, "mean_bond_length_angstrom": 1.99, "formation_energy_ev_per_atom": -2.935, "bulk_modulus_gpa": 48.193, "shear_modulus_gpa": 27.889, "failures": [], "structure_from_the_learned_potential": {"cubic_cell_side_angstrom": 11.56, "positions_angstrom": {"La": [[4.698, 1.813, 5.799], [1.116, 6.034, 8.831]], "Nb": [[10.476, 2.464, 10.027], [11.558, 9.462, 7.812], [5.616, 0.751, 1.577], [11.307, 7.562, 0.791], [9.264, 6.077, 7.171], [10.002, 10.312, 10.487], [4.17, 4.927, 8.25], [4.663, 0.109, 9.411], [9.036, 1.163, 1.436], [6.931, 8.631, 2.452], [7.979, 10.418, 7.994], [10.698, 2.781, 4.264], [0.245, 5.794, 3.871], [5.926, 9.454, 5.897], [4.907, 8.192, 8.741], [6.788, 3.457, 10.515], [2.179, 1.924, 0.051], [9.558, 8.588, 5.051], [2.977, 0.802, 3.151], [1.901, 10.227, 1.289], [2.508, 3.78, 2.509], [4.072, 6.45, 2.646], [8.234, 2.487, 7.073]], "O": [[4.969, 0.703, 3.403], [10.614, 0.463, 10.492], [5.681, 8.674, 10.359], [2.084, 5.71, 2.762], [2.672, 9.266, 11.374], [1.254, 7.0, 11.217], [1.393, 6.344, 5.232], [3.956, 10.105, 8.784], [9.535, 2.386, 5.663], [8.378, 11.217, 0.064], [4.49, 3.897, 6.849], [11.034, 6.333, 2.15], [3.029, 6.275, 7.282], [8.529, 8.697, 3.391], [2.453, 3.777, 0.616], [1.666, 1.911, 2.07], [4.349, 8.474, 6.618], [0.217, 1.286, 4.711], [7.499, 2.671, 9.041], [8.831, 6.501, 8.974], [10.429, 9.237, 0.461], [2.596, 4.387, 9.039], [1.364, 8.182, 7.511], [10.226, 8.394, 7.018], [10.722, 10.152, 4.95], [7.899, 0.575, 7.393], [10.06, 2.172, 8.324], [3.241, 2.655, 3.892], [3.55, 10.78, 1.952], [0.764, 2.495, 10.491], [10.054, 6.656, 11.223], [7.919, 4.958, 10.953], [3.333, 7.303, 9.759], [10.228, 0.057, 1.989], [7.531, 8.447, 0.668], [2.747, 0.33, 4.999], [5.443, 11.108, 6.102], [10.808, 7.472, 4.392], [5.265, 4.192, 9.811], [5.358, 11.362, 11.365], [6.605, 11.055, 9.353], [6.857, 2.581, 5.956], [6.496, 8.975, 7.844], [3.352, 1.247, 10.356], [5.47, 6.481, 8.369], [11.026, 5.719, 7.27], [1.354, 11.031, 3.078], [5.902, 9.182, 4.069], [3.712, 7.197, 4.324], [1.038, 8.589, 1.824], [4.351, 4.65, 2.583], [5.906, 7.036, 2.511], [1.858, 9.24, 5.159], [9.174, 2.41, 11.441], [9.854, 10.617, 8.369], [9.723, 2.577, 2.739], [6.28, 2.263, 0.291], [0.8, 10.948, 6.983], [3.953, 1.711, 1.375], [8.482, 7.071, 5.753], [0.751, 3.834, 3.489], [8.347, 9.442, 9.864], [10.337, 4.463, 9.916], [8.444, 4.438, 7.17], [7.951, 9.773, 6.085], [4.789, 1.299, 8.099], [6.32, 10.308, 1.661], [10.475, 4.745, 4.705], [7.357, 1.076, 2.326], [3.628, 7.105, 0.914], [11.55, 9.291, 9.68], [1.352, 0.112, 0.289]], "Si": [[2.783, 7.67, 11.223], [9.241, 5.624, 10.291]], "Ta": [[2.622, 7.673, 5.911], [6.874, 10.001, 11.206], [0.889, 11.002, 5.019]]}}, "structure_relaxed_by_dft": {"cubic_cell_side_angstrom": 11.522, "positions_angstrom": {"La": [[4.686, 1.803, 5.731], [1.097, 6.116, 8.802]], "Nb": [[10.432, 2.556, 9.962], [11.436, 9.45, 7.616], [5.613, 0.724, 1.544], [11.306, 7.509, 0.845], [9.212, 6.115, 7.189], [10.058, 10.304, 10.39], [4.133, 4.879, 8.268], [4.64, 0.091, 9.358], [9.026, 1.15, 1.433], [6.966, 8.577, 2.404], [7.962, 10.393, 7.929], [10.67, 2.762, 4.263], [0.279, 5.755, 3.86], [5.923, 9.403, 5.826], [4.898, 8.151, 8.698], [6.817, 3.445, 10.534], [2.125, 1.861, 0.023], [9.494, 8.482, 5.072], [2.925, 0.736, 3.073], [1.521, 10.196, 1.324], [2.527, 3.748, 2.485], [4.088, 6.428, 2.613], [8.208, 2.53, 7.065]], "O": [[4.918, 0.578, 3.336], [10.551, 0.51, 10.297], [5.719, 8.633, 10.31], [2.101, 5.687, 2.725], [2.395, 9.287, 11.384], [1.246, 6.93, 11.24], [1.445, 6.275, 5.211], [3.959, 10.039, 8.72], [9.442, 2.393, 5.604], [8.429, 11.147, 0.052], [4.301, 3.833, 6.846], [10.971, 6.218, 2.129], [3.041, 6.303, 7.319], [8.563, 8.728, 3.369], [2.418, 3.733, 0.607], [1.636, 1.885, 2.075], [4.369, 8.415, 6.599], [0.186, 1.247, 4.789], [7.606, 2.677, 9.085], [8.717, 6.504, 8.985], [10.842, 9.406, 0.416], [2.566, 4.457, 9.124], [1.241, 8.112, 7.323], [10.003, 8.217, 7.075], [10.815, 9.976, 5.402], [7.885, 0.597, 7.36], [10.103, 2.331, 8.223], [3.292, 2.605, 3.833], [3.272, 10.735, 1.836], [0.736, 2.554, 10.428], [9.93, 6.814, 11.231], [7.85, 5.0, 11.017], [3.294, 7.403, 9.755], [10.27, 0.066, 1.941], [7.644, 8.442, 0.646], [2.755, 0.345, 4.977], [5.426, 11.053, 6.068], [10.812, 7.441, 4.378], [5.291, 4.097, 9.76], [5.388, 11.354, 11.28], [6.614, 11.0, 9.303], [6.794, 2.639, 5.985], [6.503, 8.926, 7.778], [3.274, 1.156, 10.283], [5.445, 6.422, 8.387], [10.943, 5.651, 7.294], [1.231, 10.995, 3.13], [5.917, 9.137, 4.001], [3.758, 7.134, 4.309], [0.999, 8.443, 2.019], [4.367, 4.624, 2.518], [5.939, 6.993, 2.452], [1.975, 9.238, 5.115], [9.153, 2.396, 11.416], [9.854, 10.626, 8.237], [9.698, 2.554, 2.735], [6.299, 2.263, 0.361], [1.0, 10.929, 7.07], [3.913, 1.664, 1.335], [8.416, 6.985, 5.634], [0.791, 3.799, 3.501], [8.408, 9.425, 9.781], [10.266, 4.551, 9.997], [8.375, 4.471, 7.171], [7.935, 9.749, 6.006], [4.836, 1.285, 8.062], [6.245, 10.202, 1.572], [10.479, 4.71, 4.715], [7.356, 0.948, 2.334], [3.629, 7.194, 0.927], [11.479, 9.182, 9.472], [1.161, 0.191, 0.262]], "Si": [[2.728, 7.727, 11.227], [9.15, 5.705, 10.339]], "Ta": [[2.65, 7.64, 5.875], [6.902, 9.967, 11.13], [0.972, 10.992, 5.132]]}}, "run_times": ["melt and quench on the learned potential PET-MAD-S 1.6 (with VASP's single points, to correct its pressure), 6 runs (99 to 102 atoms): 3,973 to 7,757 s each on 4 vCPUs (AMD EPYC, Intel Xeon).", "r²SCAN+rVV10 relaxation in VASP, 6 runs (99 to 102 atoms): 760 to 2,046 s each on 16 vCPUs (AMD EPYC, Intel Xeon).", "r²SCAN response to a field in VASP, 4 runs (99 to 102 atoms): 2,176 to 4,340 s each on 16 vCPUs (AMD EPYC, Intel Xeon).", "r²SCAN response to a field in VASP (again, by damped steps, as the Born charges had missed their sum rule), 4 runs (99 to 102 atoms): 5,852 to 8,224 s each on 16 vCPUs (AMD EPYC).", "r²SCAN+rVV10 force constants in VASP, 4 runs (99 to 102 atoms): 646 to 1,356 s each on 16 vCPUs (AMD EPYC, Intel Xeon).", "r²SCAN+rVV10 elastic constants in VASP, 6 runs (99 to 102 atoms): 994 to 2,352 s each on 16 vCPUs (AMD EPYC, Intel Xeon).", "HSE06 levels in VASP, 4 runs (99 to 102 atoms): 285 to 461 s each on 16 vCPUs (AMD EPYC, Intel Xeon).", "r²SCAN optical spectrum in VASP, 4 runs (99 to 102 atoms): 852 to 1,741 s each on 16 vCPUs (AMD EPYC, Intel Xeon)."]}